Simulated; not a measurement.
{"film": "amorphous InGaZnO₄ of low density (5.53 g/cm³)", "defect": "one added H", "series": "Added H atoms in amorphous InGaZnO₄ of low density (5.53 g/cm³), from site to site", "method": "Plane-wave PAW DFT in our DFT code, at the one k-point (¼, ¼, ¼) and at the film's own fixed lattice. r²SCAN found the structures, with the middle of a smooth cutoff at 330 eV in the searches and then at 540 eV. HSE06, DD-PBE0 and HISS are single points at those structures, at 510 eV. DD-PBE0 has 1/ε∞ = 0.292 of exact exchange, by the film's calculated ε∞, and HISS is a double range-separated hybrid. An even number of electrons was relaxed without spin, and then tested for a lower magnetic state in r²SCAN, but in the hybrids only at saddles with a narrow gap. \"HSE06, relaxed\" is no single point, but has each structure converged again in HSE06. At each charge DFT relaxed starting structures about the site, and for a full shell that stayed there a learned potential proposed more. The lowest form at the site was taken, which needn't be the lowest in the cell. Where hops were searched, it then settled, step by step, into any lower minimum that it reaches with its electrons kept, either over less than 0.2 eV or, if that minimum is no hop away, by a way no higher than its lowest hop. Values are for the settled form unless they say otherwise. H was searched throughout one sphere, of radius 3.5 Å about an O, so its forms lie at different places. At +1 it's a hydroxyl. At −1 it was searched as H⁻ on metal, and separately as a hydroxyl beside two electrons that metals trap within 4.2 Å of the H, and a level takes the lower of those in each method unless it says otherwise. That second search mostly began by drawing two metals together as the O between them made way. It had no learned potential, hops or settling, so how fast its form arises is unknown, and charge 0 wasn't started from it. A hop moves an O or H by over 1.5 Å to another site, or changes what an H is bonded to. It keeps any trapped electrons at every minimum and saddle on its way, and in r²SCAN has a barrier back of at least 0.15 eV. Its barrier is r²SCAN's highest saddle over the start, with no zero-point energy or correction for images. Where it has several, those within 0.1 eV of that one were tested too, and some lower ones, as where its prefactor is large. Its rate adds the waiting time over any of them that lengthens the wait by a quarter or more in some method. An untested one may still be the slowest. A rate is along that one way, and counts no time in any minimum but the start. A hop's end may fall further. A single hop may be undone, so these aren't the activation energies of diffusion. Climbing-image nudged elastic bands (NEBs) ran towards the likeliest neighbouring minima. A saddle was sought at each hump, and any that converged was relaxed down both sides, until saddles, or NEBs with no hump, joined the two ends, or a few rounds had run. The lowest hops found are given, with each sort of end in turn. Rates are from harmonic transition-state theory with quantum modes and no thermal expansion, times Skodje and Truhlar's tunnelling factor for a parabolic barrier. A prefactor is one saddle's rate divided by exp(−barrier/kT), so it includes the zero-point energy, which the barrier leaves out. Every method's rate has r²SCAN's prefactor, in which any other mode within 15 cm⁻¹ of zero counts as 15. The modes are the whole cell's, at the lower cutoff. Structures and charges are r²SCAN's. In, Ga and Zn count as bonded to O within 2.65, 2.35 and 2.5 Å, and to H within 2.45, 2.2 and 2.25. A bond to O is broken or made if it passes that by 0.15 Å on both sides. Coordinates are in Å from the O, the vacant site, the H or the middle of two H.", "film's_making": "The film is modelled by 8 cubic, periodic and stoichiometric cells of 168 atoms, with no surface and no hydrogen of their own. A learned potential cooled each from a melt, at 10 K/ps from 1,900 to 700 K, in a swollen box that it then released, which left it less dense, with wider voids. r²SCAN relaxed the cells to zero pressure, though a cube keeps a shear stress of about 1 GPa, and aged them: it put a vacancy (neutral, and +2) or a proton at each O, or a hydride beside each metal atom, relaxed, undid that and relaxed again, and kept any form that was over 0.04 eV lower with no O–O or metal–metal bond. A wider search can still find lower ones. A sputtered or ALD film isn't made so, and its structure may differ.", "known_errors": "At 34 sites r²SCAN's search was repeated with twice the effort and another seed. Of their 50 lowest barriers, 37 stayed within 0.05 eV. The rest moved by a median of 24%, and three several-fold, mostly as the defect began in another form. At the full cutoff and with opposite finite differences, 12 hops' r²SCAN prefactors moved by 0.08 of a decade (root mean square; 20%), but the harmonic approximation itself wasn't tested. Converged again in cells eight times as large, in r²SCAN at the lower cutoff, 61 barriers moved by 0.10 eV (root mean square; 12% of their mean), and most where the defect rearranges the film widely. Nine more had saddles whose filled level lay over r²SCAN's conduction edge or within 0.3 eV of it, and at least four of those ionised. Even with their electrons kept at the defect, the nine fell by 25% on average (17% in HSE06 at those structures), and two by over 75%. At the same structures, 31 r²SCAN barriers differed in VASP by 0.05 eV (root mean square; 6%). Against the RPA at the same structures, 36 barriers of defects with H were on average 12% lower in r²SCAN, and 7 to 8% in HSE06 and DD-PBE0, while HISS's scattered by 12%. For 24 of bare vacancies, the root mean square difference was 5% in HSE06 and DD-PBE0, 10% in r²SCAN and 14% in HISS. ", "lab_check": "We found no measurement of single hops in a film, or of H⁻'s, so only H⁺'s long-range diffusion was tested. For H⁺ in crystalline In₂O₃, HSE06's diffusivity at 450 °C was 6 times the measured one, within our bar of 30 times, but its activation energy was 44% (0.21 eV) too high, which misses our bar of 25%. In amorphous InGaZnO₄, HSE06's diffusivity (a geometric mean of eight cells) was off from four measured ones by a factor of 12 (from the logarithms' root mean square), within the bar of 30, being about 12 times too low at 100 °C and 19 times too high at 400. Its activation energy was 54% (0.44 eV) over the slope through those four, which misses the bar of 25%, and the other methods' were 46 to 68% over. The search was widened after the first comparison, in which HSE06 had a factor of 14 and 61%. The four are from one study, by way of a later paper's figure, of films rich in H whose ratio we took to be 1:1:1, and don't lie on one line: deuterium's slope up to 200 °C is 0.89 eV, and H's from 300 °C is 1.29. In crystalline ZnO, where we set no bar as measured slopes disagree, HSE06's diffusivity at 300 °C was about 85 times two measured ones, which traps may lower. Models of films' anneals and transistors' drift that were built on like calculations have missed their tests against measurements.", "cell": {"atoms": "In24 Ga24 Zn24 O96", "side_Å": 13.16, "film's_density_g/cm³": 5.53}, "site": "cell 4, site 86, an O that was chosen at random, apart from its cell's others", "charges": [{"charge": "+1", "start": {"hydrogen_is": "a hydroxyl", "hydrogen": [{"nearest_O_Å": 0.976, "next_O_Å": 2.13, "between_those_O_Å": 2.97, "nearest_O's_metals": "Ga at 1.95 Å (4 O), Ga at 2.17 Å (5 O), Zn at 2.20 Å (5 O)", "Bader_charge_e": 0.59}]}, "search": "18 relaxations at neighbouring places, 25 NEBs and 27 saddles", "hops": [{"hop": "the proton moves to another O", "saddles_on_the_way": 1, "H_moves_Å": [1.82], "film's_change": {"furthest_move": "O by 0.82 Å", "move_over_0.5_Å": "3 O and 1 Zn", "bonds_broken": "2 Zn–O", "bonds_made": "1 In–O, 1 Ga–O and 1 Zn–O"}, "saddle": {"its_unstable_mode_moves_most": "H", "hydrogen": [{"nearest_O_Å": 1.193, "next_O_Å": 1.24, "between_those_O_Å": 2.39, "nearest_O's_metals": "Ga at 1.86 Å (4 O), Ga at 1.94 Å (5 O), Zn at 2.49 Å (5 O)", "Bader_charge_e": 0.62}], "atoms_within_3.5_Å_of_the_moving_H_xyz": "H 0.00 0.00 0.00; O -0.93 0.74 -0.09; O 1.07 -0.55 -0.27; Zn 0.62 0.24 -1.97; Ga 0.01 2.37 0.38; Ga 1.06 -2.29 0.17; O 1.27 2.01 -1.08; Ga -2.61 -0.04 -0.28; O -0.75 -2.16 1.51; O 1.37 2.02 1.67; Zn 2.78 1.37 -0.13; O -0.54 -0.85 -2.98; O -2.50 -1.75 -0.97; Ga -1.77 -2.96 0.19; O -1.21 2.59 1.96", "imaginary_wavenumber_cm⁻¹": 703}, "end": {"hydrogen_is": "a hydroxyl", "hydrogen": [{"nearest_O_Å": 0.975, "next_O_Å": 2.14, "between_those_O_Å": 3.07, "nearest_O's_metals": "Ga at 1.83 Å (5 O), Zn at 2.02 Å (5 O)", "Bader_charge_e": 0.6}]}, "end_over_the_start_eV": {"r²SCAN": 0.23, "HSE06": 0.26, "DD-PBE0": 0.29, "HISS": 0.34}, "barrier_eV": {"r²SCAN": 0.65, "HSE06": 0.71, "DD-PBE0": 0.76, "HISS": 0.9, "HSE06, relaxed": 0.71}, "barrier's_range_across_methods": {"eV": 0.25, "percent_of_their_mean": 33}, "zero-point_change_eV": -0.14, "rates": {"100 °C": {"prefactor_THz": 780.0, "log10_of_the_rate_per_second": {"r²SCAN": 6.1, "HSE06": 5.3, "DD-PBE0": 4.6, "HISS": 2.8, "HSE06, relaxed": 5.3}, "range_in_decades": 3.3, "H's_rate_over_D's": 4.0}, "250 °C": {"prefactor_THz": 230.0, "log10_of_the_rate_per_second": {"r²SCAN": 8.1, "HSE06": 7.5, "DD-PBE0": 7.0, "HISS": 5.7, "HSE06, relaxed": 7.5}, "range_in_decades": 2.4, "H's_rate_over_D's": 2.7}, "400 °C": {"prefactor_THz": 120.0, "log10_of_the_rate_per_second": {"r²SCAN": 9.2, "HSE06": 8.8, "DD-PBE0": 8.4, "HISS": 7.4, "HSE06, relaxed": 8.7}, "range_in_decades": 1.9, "H's_rate_over_D's": 2.2}}, "notes": ["At the end, relaxing in HSE06 led to another structure, with a move of 1.1 Å, so that has no value."]}, {"hop": "the proton moves to another O", "saddles_on_the_way": 2, "H_moves_Å": [3.66], "film's_change": {"furthest_move": "O by 0.43 Å"}, "saddle": {"its_unstable_mode_moves_most": "H", "hydrogen": [{"nearest_O_Å": 1.164, "next_O_Å": 1.31, "between_those_O_Å": 2.45, "nearest_O's_metals": "Ga at 1.92 Å (4 O), Zn at 1.98 Å (4 O), Zn at 1.98 Å (4 O)", "Bader_charge_e": 0.61}], "atoms_within_3.5_Å_of_the_moving_H_xyz": "H 0.00 0.00 0.00; O 0.20 -0.65 -0.94; O -0.06 0.52 1.19; Zn 2.01 -0.08 -0.37; Ga -1.68 -0.32 1.46; O -1.51 -2.05 0.77; Zn -0.91 -2.28 -1.09; Ga 0.55 0.08 -2.69; Ga 0.99 1.94 1.99; O 2.34 1.69 0.61; O 2.13 0.85 -2.12; O -2.93 0.82 0.74; O 3.01 -1.00 0.89; O -0.99 1.06 -2.96; O 0.18 3.11 -1.19", "imaginary_wavenumber_cm⁻¹": 765}, "end": {"hydrogen_is": "a hydroxyl", "hydrogen": [{"nearest_O_Å": 0.969, "next_O_Å": 2.22, "between_those_O_Å": 2.67, "nearest_O's_metals": "Ga at 1.97 Å (4 O), Zn at 2.01 Å (4 O), Zn at 2.04 Å (5 O)", "Bader_charge_e": 0.57}]}, "end_over_the_start_eV": {"r²SCAN": 0.1, "HSE06": 0.09, "DD-PBE0": 0.08, "HISS": 0.08, "HSE06, relaxed": 0.09}, "barrier_eV": {"r²SCAN": 0.67, "HSE06": 0.7, "DD-PBE0": 0.73, "HISS": 0.79, "HSE06, relaxed": 0.71}, "barrier's_range_across_methods": {"eV": 0.12, "percent_of_their_mean": 16}, "zero-point_change_eV": -0.12, "rates": {"100 °C": {"prefactor_THz": 110.0, "log10_of_the_rate_per_second": {"r²SCAN": 5.0, "HSE06": 4.5, "DD-PBE0": 4.2, "HISS": 3.4, "HSE06, relaxed": 4.5}, "range_in_decades": 1.6, "H's_rate_over_D's": 4.3}, "250 °C": {"prefactor_THz": 32.0, "log10_of_the_rate_per_second": {"r²SCAN": 7.0, "HSE06": 6.7, "DD-PBE0": 6.5, "HISS": 5.9, "HSE06, relaxed": 6.7}, "range_in_decades": 1.1, "H's_rate_over_D's": 2.8}, "400 °C": {"prefactor_THz": 17.0, "log10_of_the_rate_per_second": {"r²SCAN": 8.2, "HSE06": 8.0, "DD-PBE0": 7.8, "HISS": 7.3, "HSE06, relaxed": 8.0}, "range_in_decades": 0.9, "H's_rate_over_D's": 2.3}}}, {"hop": "the proton moves to another O", "saddles_on_the_way": 2, "H_moves_Å": [3.44], "film's_change": {"furthest_move": "O by 0.86 Å", "move_over_0.5_Å": "3 O", "bonds_broken": "1 In–O"}, "saddle": {"its_unstable_mode_moves_most": "H", "hydrogen": [{"nearest_O_Å": 1.228, "next_O_Å": 1.24, "between_those_O_Å": 2.3, "nearest_O's_metals": "Ga at 1.85 Å (4 O), Ga at 1.86 Å (4 O)", "Bader_charge_e": 0.62}], "atoms_within_3.5_Å_of_the_moving_H_xyz": "H 0.00 0.00 0.00; O -1.15 -0.27 -0.35; O 0.86 -0.45 0.76; Ga -0.71 -1.63 0.83; Zn 2.27 -1.14 -0.56; Ga 1.96 0.98 1.54; O 0.96 1.90 -1.65; Ga -2.64 0.04 -1.41; O 1.23 -2.28 -1.66; Ga -0.41 1.43 -2.73; O 3.21 0.64 0.10; O -1.44 -1.59 2.52; O 0.68 1.18 3.05; O -0.69 -3.33 0.19; Zn -0.88 0.13 3.32; O 1.63 2.80 1.20; O -2.20 1.75 -2.05", "imaginary_wavenumber_cm⁻¹": 1151}, "end": {"hydrogen_is": "a hydroxyl", "hydrogen": [{"nearest_O_Å": 0.974, "next_O_Å": 2.2, "between_those_O_Å": 3.11, "nearest_O's_metals": "Ga at 1.91 Å (4 O), Ga at 1.92 Å (4 O)", "Bader_charge_e": 0.61}]}, "end_over_the_start_eV": {"r²SCAN": 0.09, "HSE06": 0.02, "DD-PBE0": 0.0, "HISS": -0.1, "HSE06, relaxed": 0.02}, "barrier_eV": {"r²SCAN": 0.74, "HSE06": 0.68, "DD-PBE0": 0.68, "HISS": 0.67, "HSE06, relaxed": 0.68}, "barrier's_range_across_methods": {"eV": 0.07, "percent_of_their_mean": 10}, "zero-point_change_eV": -0.1, "rates": {"100 °C": {"prefactor_THz": 790.0, "log10_of_the_rate_per_second": {"r²SCAN": 4.9, "HSE06": 5.7, "DD-PBE0": 5.7, "HISS": 5.9, "HSE06, relaxed": 5.7}, "range_in_decades": 0.9, "H's_rate_over_D's": 6.2}, "250 °C": {"prefactor_THz": 200.0, "log10_of_the_rate_per_second": {"r²SCAN": 7.2, "HSE06": 7.7, "DD-PBE0": 7.7, "HISS": 7.9, "HSE06, relaxed": 7.8}, "range_in_decades": 0.7, "H's_rate_over_D's": 3.3}, "400 °C": {"prefactor_THz": 110.0, "log10_of_the_rate_per_second": {"r²SCAN": 8.5, "HSE06": 8.9, "DD-PBE0": 8.9, "HISS": 9.0, "HSE06, relaxed": 8.9}, "range_in_decades": 0.5, "H's_rate_over_D's": 2.5}}}]}, {"charge": "−1", "start": {"hydrogen_is": "H on metal", "hydrogen": [{"nearest_O_Å": 2.443, "its_metals": "In at 1.81 Å (5 O), In at 2.04 Å (5 O)", "Bader_charge_e": -0.41}]}, "search": "22 relaxations at neighbouring places, 12 NEBs and 14 saddles", "ionising": "It can give electrons to the conduction band, as it becomes a hydroxyl. In r²SCAN the lowest such way found has its top 0.66 eV over the start. That is only an upper bound, and has no rate, since the band lies well over its true edge at this k-point. That way is lower than any hop that was found at this charge, so in r²SCAN it would probably ionise first.", "hops": [{"hop": "H moves among the metals", "saddles_on_the_way": 1, "H_moves_Å": [3.63], "film's_change": {"furthest_move": "O by 0.69 Å", "move_over_0.5_Å": "2 O and 1 Zn", "bonds_made": "1 Zn–O"}, "saddle": {"its_unstable_mode_moves_most": "H", "hydrogen": [{"nearest_O_Å": 2.295, "its_metals": "In at 2.00 Å (5 O), Zn at 2.03 Å (4 O)", "Bader_charge_e": -0.46}], "atoms_within_3.5_Å_of_the_moving_H_xyz": "H 0.00 0.00 0.00; In -1.89 0.30 -0.56; Zn -0.14 -0.03 2.03; O -1.72 -1.10 1.05; O 0.89 1.63 1.48; O -0.58 1.42 -1.83; Ga 1.55 -2.03 0.33; In 0.63 2.51 -0.41; O 0.41 -2.59 -1.00; O 1.19 -1.51 2.06; O 2.21 1.47 -1.47; Zn 1.11 0.50 -2.79; In -1.54 -2.84 -0.31; O -2.36 -1.46 -1.72; O 3.09 -1.22 -0.31", "imaginary_wavenumber_cm⁻¹": 140}, "end": {"hydrogen_is": "H on metal", "hydrogen": [{"nearest_O_Å": 2.479, "its_metals": "Ga at 1.70 Å (4 O), Zn at 1.86 Å (4 O)", "Bader_charge_e": -0.48}]}, "end_over_the_start_eV": {"r²SCAN": 0.03, "HSE06": 0.06, "DD-PBE0": 0.09, "HISS": 0.21, "HSE06, relaxed": 0.06}, "barrier_eV": {"r²SCAN": 0.99, "HSE06": 1.0, "DD-PBE0": 1.04, "HISS": 1.23, "HSE06, relaxed": 0.99}, "barrier's_range_across_methods": {"eV": 0.24, "percent_of_their_mean": 23}, "zero-point_change_eV": -0.07, "rates": {"100 °C": {"prefactor_THz": 120.0, "log10_of_the_rate_per_second": {"r²SCAN": 0.7, "HSE06": 0.6, "DD-PBE0": 0.0, "HISS": -2.5, "HSE06, relaxed": 0.7}, "range_in_decades": 3.2, "H's_rate_over_D's": 1.4}, "250 °C": {"prefactor_THz": 87.0, "log10_of_the_rate_per_second": {"r²SCAN": 4.4, "HSE06": 4.3, "DD-PBE0": 3.9, "HISS": 2.1, "HSE06, relaxed": 4.4}, "range_in_decades": 2.3, "H's_rate_over_D's": 1.3}, "400 °C": {"prefactor_THz": 73.0, "log10_of_the_rate_per_second": {"r²SCAN": 6.4, "HSE06": 6.4, "DD-PBE0": 6.1, "HISS": 4.7, "HSE06, relaxed": 6.4}, "range_in_decades": 1.8, "H's_rate_over_D's": 1.2}}}, {"hop": "H moves among the metals", "saddles_on_the_way": 1, "H_moves_Å": [3.53], "film's_change": {"furthest_move": "O by 0.64 Å", "move_over_0.5_Å": "2 O", "bonds_broken": "1 Zn–O", "bonds_made": "1 Zn–O"}, "saddle": {"its_unstable_mode_moves_most": "H", "hydrogen": [{"nearest_O_Å": 2.299, "its_metals": "Ga at 1.80 Å (4 O), In at 2.20 Å (5 O)", "Bader_charge_e": -0.42}], "atoms_within_3.5_Å_of_the_moving_H_xyz": "H 0.00 0.00 0.00; Ga 0.09 -1.23 -1.31; In 1.74 -0.29 1.31; O 0.87 -2.10 0.35; O 0.58 0.22 -2.44; O -2.23 -1.35 0.18; O 2.38 1.25 -0.31; O -0.04 2.80 0.24; In -0.95 -2.54 1.34; Zn 1.50 1.99 -1.84; O -2.30 1.68 -1.67; O -0.32 1.12 3.16; Zn -1.02 1.12 -3.06; O -1.31 -2.54 -1.97", "imaginary_wavenumber_cm⁻¹": 308}, "end": {"hydrogen_is": "H on metal", "hydrogen": [{"nearest_O_Å": 2.39, "its_metals": "Ga at 1.56 Å (4 O), Zn at 2.00 Å (4 O)", "Bader_charge_e": -0.41}]}, "end_over_the_start_eV": {"r²SCAN": 0.22, "HSE06": 0.22, "DD-PBE0": 0.22, "HISS": 0.22, "HSE06, relaxed": 0.22}, "barrier_eV": {"r²SCAN": 1.05, "HSE06": 1.11, "DD-PBE0": 1.15, "HISS": 1.28, "HSE06, relaxed": 1.12}, "barrier's_range_across_methods": {"eV": 0.22, "percent_of_their_mean": 20}, "zero-point_change_eV": -0.06, "rates": {"100 °C": {"prefactor_THz": 46.0, "log10_of_the_rate_per_second": {"r²SCAN": -0.6, "HSE06": -1.4, "DD-PBE0": -1.9, "HISS": -3.6, "HSE06, relaxed": -1.4}, "range_in_decades": 3.0, "H's_rate_over_D's": 1.5}, "250 °C": {"prefactor_THz": 32.0, "log10_of_the_rate_per_second": {"r²SCAN": 3.4, "HSE06": 2.8, "DD-PBE0": 2.4, "HISS": 1.2, "HSE06, relaxed": 2.7}, "range_in_decades": 2.2, "H's_rate_over_D's": 1.4}, "400 °C": {"prefactor_THz": 27.0, "log10_of_the_rate_per_second": {"r²SCAN": 5.6, "HSE06": 5.1, "DD-PBE0": 4.8, "HISS": 3.9, "HSE06, relaxed": 5.1}, "range_in_decades": 1.7, "H's_rate_over_D's": 1.3}}}]}], "note_on_the_runs": "A run of rough relaxations has up to four, with the time of all and the steps of the longest.", "run_times": ["rough r²SCAN relaxations of a search, in our DFT code, 11 runs (169 atoms): 126 to 552 s each on 8 vCPUs (AMD EPYC).", "rough r²SCAN bands, with their saddles and descents, in our DFT code, 37 runs (169 atoms): 128 to 2,163 s each on 8 vCPUs (AMD EPYC).", "r²SCAN saddle search and single point, in our DFT code, 6 runs (169 atoms): 277 to 375 s each on 8 vCPUs (AMD EPYC).", "single points in HSE06, DD-PBE0, HISS, with the search for lower states, in our DFT code, 10 runs (169 atoms): 39 to 66 s each on one H200.", "HSE06 saddle search and single point, in our DFT code, 4 runs (169 atoms): 28 to 34 s each on one H200.", "r²SCAN relaxation and single point, in our DFT code, 5 runs (169 atoms): 230 to 270 s each on 8 vCPUs (AMD EPYC).", "HSE06 relaxation and single point, in our DFT code, 5 runs (169 atoms): 24 to 36 s each on one H200.", "the whole cell's rough r²SCAN force constants, by finite differences, in our DFT code, 7 runs (169 atoms): 167 to 222 s each on one H200.", "HSE06 saddle search and single point, in our DFT code (169 atoms): 31 s on one H100."]}